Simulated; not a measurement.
{"formula": "GdOBr", "space_group": "P4/nmm", "property": "altermagnetism and spin splitting", "method": {"name": "r²SCAN+rVV10", "program": "dft", "known_error": "Its classing of a given order agreed with a second analysis for all 137 antiferromagnets in our tests, so it is as sure as the calculated order and structure."}, "notes": ["In the calculated order, spins are opposed in all of the Gd–Gd pairs at 3.60 Å and in none at 3.88 Å. The real crystal's pattern can be another.", "The remaining notes are on the crystal's structure and ground state.", "The gap in r²SCAN+rVV10 is typically 20 to 30% too narrow, by our tests.", "r²SCAN+rVV10 can choose the wrong magnetic order, or give one to a crystal that really has none."], "structure": {"origin_choice": 2, "cell": {"a": 3.883, "c": 8.094}, "sites": [["Gd", "2c", 0.25, 0.25, 0.1434], ["O", "2a", 0.75, 0.25, 0], ["Br", "2c", 0.25, 0.25, 0.6596]], "relaxed_in": "r²SCAN+rVV10", "starting_structure": "a calculated one from the Materials Project"}, "values": {"is_altermagnet": false, "largest_spin_moment_within_a_sphere_μB": 6.85}, "ground_state": {"method": "r²SCAN+rVV10", "program": "dft", "energy_above_hull_meV_per_atom": 0, "magnetic_order": "antiferromagnetic"}, "notes_on_the_results": {"notes": ["It isn't an altermagnet, since an inversion takes one spin's atoms to the other's, which makes the two spins' bands the same at every k-point. None of the orders that were searched is one."]}}